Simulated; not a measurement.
{"title": "HCl breaking the Ge–Ge dimer bond of (*Ge)₂(*GeH)Ge(NH₂), on Ge(100)-(2×1), with one H on each dimer atom", "sort": "cleavage of a dimer bond", "process": "chemical etching, by neutral molecules or atoms in a vacuum, with no ions, light or solvent", "equation": "(*Ge)₂(*GeH)Ge(NH₂) + HCl(g) → (*Ge)₂GeCl(NH₂) + *GeH₂", "notation": "A star marks an atom that is bound to the rest of the solid, a dot a dangling bond, and (g) one molecule or atom in the gas.", "surface": "Ge(100)-(2×1), with one H on each dimer atom. On the reacting Ge atom, NH₂ took the place of H.", "molecules": ["HCl, hydrogen chloride"], "series": [{"series": "A molecule breaks one of a surface atom's bonds (the proton's relay: none; the surface: Ge(100)-(2×1), with one H on each dimer atom; the site: 1; the bond: to *GeH (a dimer bond); the atom's end groups: (NH₂); the atom's bonds to the solid: 3)", "what_changes": "the etchant", "here": "HCl"}, {"series": "A molecule breaks one of a surface atom's bonds (the etchant: HCl; the proton's relay: none; the surface: Ge(100)-(2×1), with one H on each dimer atom; the site: 1; the bond: to *GeH (a dimer bond); the atom's bonds to the solid: 3)", "what_changes": "the atom's end groups", "here": "(NH₂)"}, {"series": "A molecule breaks one of a surface atom's bonds (the etchant: HCl; the proton's relay: none; the atom's end groups: (NH₂); the atom's bonds to the solid: 3; the kind of bond: one to the solid)", "what_changes": "the surface and its site, and where an atom has unlike bonds the one that breaks", "here": "Ge(100)-(2×1), with one H on each dimer atom; site 1; (*Ge)₂(*GeH)Ge(NH₂); bond to *GeH (a dimer bond)"}], "method": {"slab": "The slab was cut from the bulk crystal, with 7 atomic layers and an H-capped back. The lowest 2 layers and their H are held. For this record DFT relaxed all but the 32 held atoms of the slab's 82 (Ge₅₆NH₂₅), in a periodic cell of 11.31 by 11.31 Å at 90° (1.28 nm²) that is 27.5 Å high. The cell's sides and the held atoms' places were set beforehand, with our DFT code, another plane-wave PAW code.", "dft": "Plane-wave PAW DFT in VASP 6.6.1, with a cutoff of 500 eV, a 2×2 mesh of k-points shifted from Γ by 0.5 and 0.5 of a step, Gaussian smearing of 0.01 eV and a dipole correction. Each gas is one molecule in a box, at the same cutoff. The PAW datasets are VASP's Cl_h, Ge_GW, Ge_d, H_GW and N_GW_new, whose projectors are applied in real space on slabs. Of an element's two, the one with the d shell as valence is for its atoms in the bonds that the search named, those that leave, those bound to N, O or F before the step, and a gas's. Structures were converged on r²SCAN+rVV10's own forces, to 0.03 eV/Å unless a doubt says otherwise, by our optimiser, in which a learned potential only chooses the next point. Each energy is then a single point from a fresh start, with its total moment held at a whole number. Where a closed shell on a slab had orbitals that polarise easily, or a narrow gap, a start with opposed moments was tried too, and a triplet if that won, if the gap was narrow or, in r²SCAN+rVV10, if one atom had filled and empty levels close together. A molecule with a small gap was tried at other total moments. Other methods began from r²SCAN+rVV10's moments, and on a slab kept an open shell's total. The lowest state is given, and that search can miss a lower one. The values in HSE06-D3(BJ), rev-vdW-DF2 and RPBE are such single points on r²SCAN+rVV10's structures, and not those methods' own minima or saddles. RPBE has no dispersion term, so can put a state that dispersion binds, as it does a large adsorbed molecule, far too high. Short launches in RPBE start each run, seed its spins, and print the charges of r²SCAN+rVV10's orbitals, which they then hold still. Their energies and forces, of which VASP can warn, aren't used. HSE06's exact exchange is on VASP's coarser grid (PRECFOCK = Fast), which by an estimate puts about 1% of such cases off by 0.02 to 0.05 eV, or over 10% of a small value.", "search": "Paths were searched with the potential PET-MAD (PET-MAD-S 1.6, learned from r²SCAN without spin), with D3(BJ) added. From 1 choice of reacting atoms it relaxed 102 poses with the bonds half made, tried to climb from 8 of them to saddles, and drove the bonds from 10 other starts, and found 17 paths, repeats included. 3 of the lowest paths were then tried in DFT. The record gives one that runs downhill from the gas if there is one, and otherwise the lowest, preferring those without side reactions. Each saddle has a negative curvature in DFT, and was followed down on both sides. A lower path, or another reaction altogether, may exist. Any barrier between the gas and the path's start wasn't searched for in DFT. Beside those counts, a second search from 28 new starts, with another learned potential, offered DFT one further path. The lowest product was also sought by a second search, from new starts. Adsorbed forms were then sought again, by 226 relaxations on PET-MAD, this time also keeping those in which a proton passes to a base. Some began on the nearby NH₂ groups, which was only tried for hydrogen halides. DFT relaxed 2 of the new forms, which gave the adsorbed complex.", "clusters": "A value “on a cluster” is the slab's in HSE06-D3(BJ), plus the named method's less HSE06-D3(BJ)'s on H16ClGe9N, which is cut from each structure around the reacting atoms, with H on its 12 cut bonds. A gas is its own cluster. Those runs are PySCF's, all-electron and scalar-relativistic (X2C), with density fitting and no counterpoise correction. The functionals are in x2c-TZVPPall with added diffuse functions, and the VV10 and rVV10 terms are evaluated on densities that were converged without them. Whatever the cluster leaves out, such as most of a molecule's binding by dispersion, stays the hybrid's. As a test of the cut, the change from r²SCAN+rVV10 to HSE06-D3(BJ) in the barrier differs by 0.00 eV between cluster and slab, or 0% of that value. In six steps of deposition, ωB97M-V's values on a cluster lay a mean 0.07 eV (6%) from its values on the whole slab in our DFT code, mostly binding more, and 0.19 eV (25%) for one adsorption.", "zero_point_terms": "They are harmonic, from the vibrations of 12 atoms at and around the reacting bonds, with all the others held. DFT's are from central differences of 0.03 Å, which soften the turning of an X–H, so that a free H₂'s or HF's reads up to about 200i cm⁻¹. "}, "known_errors": ["Where 17 saddles from the same search were set against experiments, mostly for small molecules on silicon and metals, r²SCAN+rVV10's energy from the gas was off by 0.38 eV on average (70% of their mean size), and too low in 16. Against seven measured activation energies of eliminations from silanes, halodisilanes and germanes in the gas, r²SCAN+rVV10 with zero-point terms was off by 0.18 eV on average (8%), and missed our mark on the changes between like reactions (0.28 eV off, or about 100% of their mean size). On those molecules ωB97M-V (7%) and CCSD(T) (5%) met our marks. The highest step of one atom's removal didn't predict the measured activation energies of eight whole etches of Si and SiO₂, and missed our mark. Three of those, all by halogens or their atoms, had a stage for which no path to a stable product was found, and the other five were off by 0.8 eV on average (about 80%). These checks, and any counts of repeated searches, are from calculations in our DFT code, another code. The quickest 26 of 28 steps that were searched afresh in both codes had the same sort of outcome, though in one a search found only a part of the path. Their r²SCAN+rVV10 barriers and other energies differed by a mean 0.018 eV (under 2%), and by at most 0.05 eV but for two reaction energies (0.13 and 0.28 eV), whose searches probably found different products. The other 2 weren't compared.", "In a random 44 steps with a whole barrier, a harder search from another seed moved that by a mean 0.04 eV (3%), and lowered no highest saddle by over 0.05 eV, but in two it found only a barrier 0.3 or 0.5 eV (5 or 48%) higher. Of eight with a partial or stray path, it lowered one by 1.05 eV (75% of those barriers' mean). Of 11 with no barrier, it gave a saddle in one. ", "Energies are electronic ones, extrapolated to no smearing, with no zero-point, thermal or entropy terms and no spin–orbit coupling. They hold for this slab and coverage, and the slab's size wasn't varied for this case.", "A lower adsorbed form may still lie nearby. "], "doubts": ["Some of these results are doubtful; see the notes after them."], "reacting_bonds": {"mechanism_searched": "The reacting Ge atom gains Cl, and the Ge atom from which it parts gains H.", "site_and_mechanism": "directly", "bonds_to_form": ["Ge49–Cl83", "Ge52–H84"], "bonds_to_break": ["Cl83–H84", "Ge49–Ge52"]}, "outcome": "One saddle was found on the path.", "values": [{"quantity": "barrier", "definition": "The energy of the saddle less that of the adsorbed complex. The path itself starts 0.78 eV above the latter, and no barrier between those two was calculated.", "eV": {"r²SCAN+rVV10": 1.77, "HSE06-D3(BJ)": 1.9, "rev-vdW-DF2": 1.69, "RPBE": 1.61, "ωB97M-V on a cluster": 1.99}, "agreement": "The slab's 3 methods with dispersion span 0.21 eV, or 12% of r²SCAN+rVV10's value.", "zero_point_term_to_add_eV": {"r²SCAN+rVV10": -0.21}}, {"quantity": "saddle's energy from the gas", "definition": "The energy of the saddle less that of the reactants apart. It's negative where the saddle lies below the gas's level.", "eV": {"r²SCAN+rVV10": 0.78, "HSE06-D3(BJ)": 0.9, "rev-vdW-DF2": 0.7, "RPBE": 1.24, "ωB97M-V on a cluster": 1.08}, "agreement": "The slab's 3 methods with dispersion agree on the sign, and span 0.20 eV, or 26% of r²SCAN+rVV10's value. RPBE, without dispersion, has the same sign as r²SCAN+rVV10.", "zero_point_term_to_add_eV": {"r²SCAN+rVV10": -0.03}}, {"quantity": "reverse barrier", "definition": "The energy of the saddle less that of the path's end.", "eV": {"r²SCAN+rVV10": 1.49, "HSE06-D3(BJ)": 1.61, "rev-vdW-DF2": 1.33, "RPBE": 1.24, "ωB97M-V on a cluster": 1.86}, "agreement": "The slab's 3 methods with dispersion span 0.28 eV, or 19% of r²SCAN+rVV10's value.", "zero_point_term_to_add_eV": {"r²SCAN+rVV10": -0.09}}, {"quantity": "adsorption energy", "definition": "The energy of the adsorbed complex less that of the reactants apart. It's negative where the gas binds, and includes a proton's move to a base. Only places near the reacting sites were searched.", "eV": {"r²SCAN+rVV10": -1.0, "HSE06-D3(BJ)": -1.0, "rev-vdW-DF2": -1.0, "RPBE": -0.37, "ωB97M-V on a cluster": -0.92}, "agreement": "The slab's 3 methods with dispersion agree on the sign, and span 0.00 eV, or 0% of r²SCAN+rVV10's value. RPBE, without dispersion, has the same sign as r²SCAN+rVV10.", "zero_point_term_to_add_eV": {"r²SCAN+rVV10": 0.18}}, {"quantity": "reaction energy", "definition": "The energy of the path's end less that of the reactants apart. It's negative where the step releases energy. The product is the minimum in which this path ends, and may not be the lowest.", "eV": {"r²SCAN+rVV10": -0.71, "HSE06-D3(BJ)": -0.71, "rev-vdW-DF2": -0.63, "RPBE": 0.0, "ωB97M-V on a cluster": -0.78}, "agreement": "The slab's 3 methods with dispersion agree on the sign, and span 0.08 eV, or 11% of r²SCAN+rVV10's value.", "zero_point_term_to_add_eV": {"r²SCAN+rVV10": 0.06}}], "rate_constants": {"about": "log₁₀ of rates in s⁻¹ over one saddle at one site, by harmonic transition-state theory. Each takes its method's energies, and r²SCAN+rVV10's quantum vibrations of the atoms that the zero-point terms cover, with those under 50 cm⁻¹ raised to that. The spread is that of the methods with dispersion. It isn't the whole error, since tunnelling, other paths, anharmonic motion and the other atoms' entropy are left out. None is given where a barrier is too low for the theory, or from a molecule that the method binds by under 3kT. They haven't been checked against measurements, and aren't rates of growth or etching.", "tables": [{"of": "From the gas over the saddle. It's for a free site and an ideal gas at 1 Torr, and holds while adsorbed molecules mostly desorb again. None is given where they would mostly fill the site.", "rates": [{"celsius": 250, "log10_per_second": {"r²SCAN+rVV10": -4.5, "HSE06-D3(BJ)": -5.6, "rev-vdW-DF2": -3.7, "RPBE": -8.9, "ωB97M-V on a cluster": -7.4}, "spread_in_decades": 3.7}, {"celsius": 600, "log10_per_second": {"r²SCAN+rVV10": -1.5, "HSE06-D3(BJ)": -2.2, "rev-vdW-DF2": -1.0, "RPBE": -4.1, "ωB97M-V on a cluster": -3.2}, "spread_in_decades": 2.2}]}, {"of": "From the adsorbed complex over the saddle. The molecule can desorb instead, so this doesn't rank gases by how readily they react.", "rates": [{"celsius": 25, "log10_per_second": {"r²SCAN+rVV10": -13.8, "HSE06-D3(BJ)": -16.0, "rev-vdW-DF2": -12.5, "RPBE": -11.1, "ωB97M-V on a cluster": -17.5}, "spread_in_decades": 5.0}, {"celsius": 250, "log10_per_second": {"r²SCAN+rVV10": -2.1, "HSE06-D3(BJ)": -3.4, "rev-vdW-DF2": -1.4, "RPBE": -0.6, "ωB97M-V on a cluster": -4.2}, "spread_in_decades": 2.8}, {"celsius": 600, "log10_per_second": {"r²SCAN+rVV10": 4.2, "HSE06-D3(BJ)": 3.5, "rev-vdW-DF2": 4.7, "RPBE": null, "ωB97M-V on a cluster": 2.9}, "spread_in_decades": 1.8}]}, {"of": "Backwards from the path's end over the saddle.", "rates": [{"celsius": 25, "log10_per_second": {"r²SCAN+rVV10": -11.2, "HSE06-D3(BJ)": -13.1, "rev-vdW-DF2": -8.4, "RPBE": -6.9, "ωB97M-V on a cluster": -17.3}, "spread_in_decades": 8.9}, {"celsius": 250, "log10_per_second": {"r²SCAN+rVV10": -0.8, "HSE06-D3(BJ)": -1.9, "rev-vdW-DF2": 0.8, "RPBE": 1.6, "ωB97M-V on a cluster": -4.3}, "spread_in_decades": 5.1}, {"celsius": 600, "log10_per_second": {"r²SCAN+rVV10": 4.7, "HSE06-D3(BJ)": 4.0, "rev-vdW-DF2": 5.7, "RPBE": 6.2, "ωB97M-V on a cluster": 2.6}, "spread_in_decades": 3.1}]}]}, "notes": ["In the adsorbed complex a proton is already shared or has passed to a base, and no other bond has changed. That is the lowest state found before the highest saddle.", "A separate search over sites and conformers found no product of this equation alone that lies more than 0.05 eV below this path's."], "states": {"about": "All of these are r²SCAN+rVV10's, unless a key names another method. An atom's number is its place in the cell, and a bonded neighbour is any atom within about 1.3 times the sum of the covalent radii, which at a saddle can be a mere contact. Energies count from the surface before the step, with any arriving gas far away. An imaginary wavenumber is from DFT's curvature along a direction that the optimiser's model gave, so its size is roughly a lower limit. Stiff vibrations are the harmonic ones above 1300 cm⁻¹, of the atoms around the reacting bonds alone. A slab's gap and edges are those of the whole thin slab at its k-points, surface states and underside included, so they aren't the material's own. Those points omit Γ, so they can overstate even the slab's gap, and serve only to compare states. Where a molecule has no bound empty level, its LUMO is a state of its box. The dipole is the whole cell's, and is positive where its positive end is on top. Bader's charges are left out where their basins were doubtful, and on a slab with covalent bonds between like atoms, where their signs can mislead. Hirshfeld's are on another scale, and are usually several times smaller. ", "in_order": [{"state": "the surface before the step", "is": "a minimum", "lengths_Å": {"Ge49–Ge52": 2.53}, "stiff_vibrations_per_cm": [1551, 2038, 3468, 3553], "bonded_neighbours_Å": {"Ge49": "N80 1.86, Ge42 2.45, Ge41 2.45, Ge52 2.53", "Ge52": "H75 1.54, Ge45 2.45, Ge44 2.45, Ge49 2.53"}, "hirshfeld_charges_e": {"Ge49": 0.15, "Ge52": 0.04}, "gap_eV": {"r²SCAN+rVV10": 1.39, "HSE06-D3(BJ)": 1.75}, "band_edges_from_the_vacuum_eV": {"r²SCAN+rVV10": {"highest_filled": -4.74, "lowest_empty": -3.35}, "HSE06-D3(BJ)": {"highest_filled": -4.94, "lowest_empty": -3.19}}, "dipole_e_Å": 0.11}, {"state": "the arriving gas", "is": "a molecule of HCl", "lengths_Å": {"Cl83–H84": 1.28}, "stiff_vibrations_per_cm": [2979], "bonded_neighbours_Å": {"Cl83": "H84 1.28", "H84": "Cl83 1.28"}, "hirshfeld_charges_e": {"Cl83": -0.11, "H84": 0.11}, "homo_lumo_gap_eV": {"r²SCAN+rVV10": 7.79, "HSE06-D3(BJ)": 8.3}}, {"state": "the adsorbed complex", "is": "a minimum off the path, the lowest that was found before the step's heavy atoms react, which may lie at another site", "energy_eV": -1.0, "lengths_Å": {"Cl83–H84": 1.89, "H84–N80": 1.08, "H84–Ge49": 2.51}, "stiff_vibrations_per_cm": [1305, 1587, 1595, 2026, 2449, 3451, 3535], "bonded_neighbours_Å": {"Ge49": "N80 2.01, Ge41 2.44, Ge42 2.44, Ge52 2.49", "N80": "H81 1.02, H82 1.02, H84 1.08, Ge49 2.01", "Cl83": "none", "H84": "N80 1.08"}, "hirshfeld_charges_e": {"Ge49": 0.14, "N80": -0.15, "Cl83": -0.33, "H84": 0.07}, "gap_eV": {"r²SCAN+rVV10": 1.38, "HSE06-D3(BJ)": 1.74}, "dipole_e_Å": 0.14, "other_bonds_since_the_reactants": "N80–H84 formed"}, {"state": "the path's start", "is": "a minimum", "energy_eV": -0.21, "lengths_Å": {"Ge49–Cl83": 4.15, "Ge52–H84": 2.86, "Cl83–H84": 1.29, "Ge49–Ge52": 2.54}, "stiff_vibrations_per_cm": [1554, 1940, 2750, 3459, 3545], "bonded_neighbours_Å": {"Ge49": "N80 1.85, Ge41 2.44, Ge42 2.45, Ge52 2.54", "Ge52": "H75 1.56, Ge44 2.45, Ge45 2.45, Ge49 2.54", "Cl83": "H84 1.29", "H84": "Cl83 1.29"}, "hirshfeld_charges_e": {"Ge49": 0.14, "Ge52": 0.04, "Cl83": -0.06, "H84": 0.08}, "gap_eV": {"r²SCAN+rVV10": 1.39, "HSE06-D3(BJ)": 1.75}, "dipole_e_Å": -0.03}, {"state": "the saddle", "is": "a saddle", "energy_eV": 0.78, "lengths_Å": {"Ge49–Cl83": 3.25, "Ge52–H84": 1.74, "Cl83–H84": 1.88, "Ge49–Ge52": 3.1}, "angles_deg": {"H84–Cl83–Ge49": 33, "Ge52–Ge49–Cl83": 62, "Cl83–H84–Ge52": 128, "Ge49–Ge52–H84": 35}, "imaginary_wavenumber_per_cm": 659, "stiff_vibrations_per_cm": [1543, 2075, 3439, 3554], "bonded_neighbours_Å": {"Ge49": "N80 1.82, H84 1.94, Ge41 2.44, Ge42 2.45", "Ge52": "H75 1.54, H84 1.74, Ge45 2.44, Ge44 2.44", "Cl83": "none", "H84": "Ge52 1.74, Ge49 1.94"}, "hirshfeld_charges_e": {"Ge49": 0.22, "Ge52": 0.11, "Cl83": -0.27, "H84": -0.04}, "gap_eV": {"r²SCAN+rVV10": 1.39, "HSE06-D3(BJ)": 1.77}, "dipole_e_Å": -0.38}, {"state": "the path's end", "is": "a minimum", "energy_eV": -0.71, "lengths_Å": {"Ge49–Cl83": 2.21, "Ge52–H84": 1.52, "Cl83–H84": 2.73, "Ge49–Ge52": 4.53}, "stiff_vibrations_per_cm": [1554, 2049, 2148, 3448, 3534], "bonded_neighbours_Å": {"Ge49": "N80 1.85, Cl83 2.21, Ge42 2.43, Ge41 2.43", "Ge52": "H84 1.52, H75 1.54, Ge44 2.44, Ge45 2.44", "Cl83": "Ge49 2.21", "H84": "Ge52 1.52"}, "hirshfeld_charges_e": {"Ge49": 0.22, "Ge52": 0.1, "Cl83": -0.16, "H84": -0.06}, "gap_eV": {"r²SCAN+rVV10": 1.49, "HSE06-D3(BJ)": 1.86}, "dipole_e_Å": -0.07}]}, "structures": {"about": "Positions in Å of the reacting groups and the atoms that hold them, with the vacuum along +z. The minima and saddles are r²SCAN+rVV10's. The slab is periodic in its plane, so two bonded atoms may be printed a cell apart.", "the path's start": "Ge41 4.31 4.16 14.00; Ge42 7.16 7.00 14.04; Ge44 6.99 1.49 14.03; Ge45 9.82 4.32 14.03; Ge49 6.13 5.16 15.28; Ge52 7.93 3.37 15.26; H75 8.32 2.97 16.72; N80 5.46 5.72 16.91; Cl83 8.60 5.44 18.60; H84 8.50 4.37 17.89", "the saddle": "Ge41 4.27 4.11 13.95; Ge42 7.19 7.05 14.06; Ge44 6.97 1.48 13.99; Ge45 9.86 4.34 14.07; Ge49 5.92 5.33 15.26; Ge52 8.13 3.17 15.33; H75 8.59 2.55 16.66; N80 5.12 5.88 16.80; Cl83 8.27 5.61 17.48; H84 7.48 4.57 16.13", "the path's end": "Ge41 4.25 4.16 14.00; Ge42 7.16 7.07 14.00; Ge44 7.02 1.45 14.04; Ge45 9.86 4.29 14.05; Ge49 5.58 5.74 15.29; Ge52 8.78 2.53 15.34; H75 9.87 1.44 15.33; N80 4.37 6.92 16.03; Cl83 6.58 4.77 17.01; H84 8.49 2.83 16.80"}, "notes_on_the_results": {"doubts": ["The path's start lies 0.78 eV above the adsorbed complex. No path up to it was converged, so a higher saddle may lie there."]}, "run_times": ["relaxations with the learned potential PET-MAD and D3(BJ) (82 atoms): 73 s on 8 vCPUs (AMD EPYC).", "search for the step's paths with the learned potential PET-MAD and D3(BJ) (84 atoms): 860 s on 16 vCPUs (AMD EPYC).", "starts for a second search with the learned potential PET-MAD and D3(BJ) (84 atoms): 217 s on 8 vCPUs (AMD EPYC).", "searches for saddles and their ends with a learned potential, and not DFT (84 atoms): 37 s on one shared H100.", "single points on a second search's paths with the learned potential PET-MAD and D3(BJ) (84 atoms): 34 s on 4 vCPUs (AMD EPYC).", "search for the lowest product with the learned potential PET-MAD and D3(BJ) (84 atoms): 234 s on 16 vCPUs (AMD EPYC).", "first guesses at the step's saddles with the learned potential PET-MAD and D3(BJ) (84 atoms): 183 s on 16 vCPUs (AMD EPYC).", "relaxations with a learned potential, and not DFT (84 atoms): 31 s on one shared H100.", "checks of the proposed structures with the learned potential PET-MAD and D3(BJ) (84 atoms): 16 s on 8 vCPUs (AMD EPYC).", "search for adsorbed complexes with the learned potential PET-MAD and D3(BJ), 2 runs (84 atoms): 275 to 524 s each on 16 vCPUs (AMD EPYC, Intel Xeon).", "single points of a molecule or a capped cluster in HSE06-D3(BJ), ωB97M-V, r²SCAN+rVV10, in a triple-zeta basis, in PySCF (25 atoms): 326 s on 16 vCPUs (Intel Xeon).", "single points of a molecule or a capped cluster in HSE06-D3(BJ), ωB97M-V, r²SCAN+rVV10, in a triple-zeta basis, in PySCF (2 atoms): 6 s on 8 vCPUs (AMD EPYC).", "single points of a molecule or a capped cluster in HSE06-D3(BJ), ωB97M-V, r²SCAN+rVV10, in a triple-zeta basis, in PySCF, 4 runs (27 atoms): 279 to 314 s each on 32 vCPUs (AMD EPYC, Intel Xeon)."]}